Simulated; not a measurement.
{"material": "amorphous Al₀.₆B₀.₄O₁.₀₉N₀.₂₇ on 4H-SiC", "family": "amorphous insulators on GaN and silicon carbide", "design": {"channel": "4H-SiC", "host": "Al", "guest": "B", "share": 0.4, "nitrogen": 0.2}, "what": "one periodic stack of amorphous Al₀.₆B₀.₄O₁.₀₉N₀.₂₇ and 4H-SiC(0001), with two interfaces", "formula": "Al31B21C120H24N16O66Si120", "method": "Quenched from the melt with the learned potential PET-MAD, and partly relaxed in r²SCAN with the channel's inner planes held. The barriers use this stack's line-up, HSE06 edges for the channel, and dielectric-dependent PBE0 edges for the vibrating glass. The channel is two mirrored halves, whose backs are capped with hydrogen and face each other across a gap.", "check_against_measurements": {"summary": "Barriers for holes were compared with 18 photoemission values from three groups, mostly of simple oxides on GaN. A change of insulator within one group's values was 0.63 eV off, against 1.03 eV for predicting no change, but among the metal oxides alone it was hardly better than predicting no change. Barriers for electrons failed the same check (1.6 eV off, no better than no change), and oxynitrides, the interface's own dipole and the other properties are unchecked.", "properties": {"barrier for holes": {"bar": "missed, with an error in a change of 0.63 eV, where 0.5 was allowed and predicting no change gives 1.03", "least_change_taken_as_resolved": "0.65 eV"}}, "failed": {"barrier for electrons": "an error in a change of 1.63 eV, against a bar of 0.50 and 1.60 for predicting no change"}}, "known_limit": "Against 12 measured cases on GaN and SiC, ten of this method's conduction edges were within about 0.8 eV, as often high as low. MgO's was about 3 eV too low, and that of an oxide of Al and Ti 1.5 eV too high. So a change in the barrier for electrons between insulators was no better than predicting none.", "caveats": ["By our own rule, a cell is partly crystallised if its cations' strongest Bragg peak is over half a perfect crystal's. Glassy ones have 0.15 to 0.4 of it, and some lie between.", "The hybrid's gaps of these glasses can miss those of real films by about 2 eV either way. Silica's is 9.9 eV against a measured 8.9 (Afanas'ev and Stesmans, 2000), and MgO's barriers on GaN are 2.3 eV for holes and 0.1 for electrons, against a measured 1.2 and 2.8 (Supardan and colleagues, 2019)."], "against_photoemission": "This very pair wasn't compared. In the check's Al₂O₃ on 4H-SiC, the insulator's conduction edge over the channel's valence edge is 0.82 eV below one group's measured value, and the barrier for holes is 0.71 eV above one group's measured value. Nitrogen moves the valence edge, and this design may miss by another amount.", "quench_ps": 13.8, "partly_crystallised": false, "strongest_bragg_peak_of_the_cations": 0.15, "barriers_ev": {"electrons": 2.295, "holes": 1.587}, "r2scan_gap_at_one_k_point_ev": 1.782, "largest_force_left_ev_angstrom": 0.072, "structure_from_learned_potential": {"lattice_angstrom": [[9.228, 5.328, 0.0], [-9.228, 5.328, 0.0], [0.0, 0.0, 46.485]], "sites_fractional": [["Si", 0.0011, 0.5058, 0.5893], ["Si", 0.1679, 0.8374, 0.5882], ["Si", 0.9947, 0.9986, 0.5889], ["Si", 0.1705, 0.3312, 0.5912], ["Si", 0.331, 0.6661, 0.5892], ["Si", 0.3371, 0.1734, 0.5886], ["Si", 0.503, 0.5063, 0.5881], ["Si", 0.6656, 0.8307, 0.5889], ["Si", 0.4944, 0.0026, 0.5919], ["Si", 0.664, 0.3328, 0.5868], ["Si", 0.829, 0.6619, 0.5904], ["Si", 0.8273, 0.1726, 0.5926], ["C", 0.1676, 0.6697, 0.5756], ["C", 0.3326, 0.0042, 0.5756], ["C", 0.1652, 0.1646, 0.5761], ["C", 0.3327, 0.5009, 0.5761], ["C", 0.4982, 0.835, 0.5775], ["C", 0.5003, 0.3389, 0.5752], ["C", 0.669, 0.6683, 0.5747], ["C", 0.8292, 0.0038, 0.5773], ["C", 0.662, 0.1644, 0.576], ["C", 0.8334, 0.4998, 0.5752], ["C", 0.9968, 0.8313, 0.5767], ["C", 0.0017, 0.3354, 0.5785], ["Si", 0.1669, 0.667, 0.535], ["Si", 0.3335, 0.0009, 0.5352], ["Si", 0.1662, 0.1661, 0.5354], ["Si", 0.3328, 0.5001, 0.5354], ["Si", 0.4996, 0.834, 0.536], ["Si", 0.4999, 0.3344, 0.5347], ["Si", 0.6674, 0.6669, 0.5348], ["Si", 0.8322, 0.0013, 0.536], ["Si", 0.6659, 0.1653, 0.5356], ["Si", 0.8337, 0.5002, 0.535], ["Si", 0.9992, 0.8328, 0.5356], ["Si", 0.0001, 0.3334, 0.5364], ["C", 0.1667, 0.5, 0.5219], ["C", 0.3333, 0.8333, 0.5219], ["C", 0.1667, 1.0, 0.5219], ["C", 0.3333, 0.3333, 0.5219], ["C", 0.5, 0.6667, 0.5219], ["C", 0.5, 0.1667, 0.5219], ["C", 0.6667, 0.5, 0.5219], ["C", 0.8333, 0.8333, 0.5219], ["C", 0.6667, 1.0, 0.5219], ["C", 0.8333, 0.3333, 0.5219], ["C", 0.0, 0.6667, 0.5219], ["C", 0.0, 0.1667, 0.5219], ["Si", 0.1667, 0.5, 0.4812], ["Si", 0.3333, 0.8333, 0.4812], ["Si", 0.1667, 1.0, 0.4812], ["Si", 0.3333, 0.3333, 0.4812], ["Si", 0.5, 0.6667, 0.4812], ["Si", 0.5, 0.1667, 0.4812], ["Si", 0.6667, 0.5, 0.4812], ["Si", 0.8333, 0.8333, 0.4812], ["Si", 0.6667, 1.0, 0.4812], ["Si", 0.8333, 0.3333, 0.4812], ["Si", 0.0, 0.6667, 0.4812], ["Si", 0.0, 0.1667, 0.4812], ["C", 0.1667, 0.6667, 0.4676], ["C", 0.3333, 0.0, 0.4676], ["C", 0.1667, 0.1667, 0.4676], ["C", 0.3333, 0.5, 0.4676], ["C", 0.5, 0.8333, 0.4676], ["C", 0.5, 0.3333, 0.4676], ["C", 0.6667, 0.6667, 0.4676], ["C", 0.8333, 0.0, 0.4676], ["C", 0.6667, 0.1667, 0.4676], ["C", 0.8333, 0.5, 0.4676], ["C", 0.0, 0.8333, 0.4676], ["C", 0.0, 0.3333, 0.4676], ["Si", 0.1667, 0.6667, 0.427], ["Si", 0.3333, 0.0, 0.427], ["Si", 0.1667, 0.1667, 0.427], ["Si", 0.3333, 0.5, 0.427], ["Si", 0.5, 0.8333, 0.427], ["Si", 0.5, 0.3333, 0.427], ["Si", 0.6667, 0.6667, 0.427], ["Si", 0.8333, 0.0, 0.427], ["Si", 0.6667, 0.1667, 0.427], ["Si", 0.8333, 0.5, 0.427], ["Si", 0.0, 0.8333, 0.427], ["Si", 0.0, 0.3333, 0.427], ["C", 1.0, 0.5, 0.4136], ["C", 0.1667, 0.8333, 0.4136], ["C", 0.0, 0.0, 0.4136], ["C", 0.1667, 0.3333, 0.4136], ["C", 0.3333, 0.6667, 0.4136], ["C", 0.3333, 0.1667, 0.4136], ["C", 0.5, 0.5, 0.4136], ["C", 0.6667, 0.8333, 0.4136], ["C", 0.5, 1.0, 0.4136], ["C", 0.6667, 0.3333, 0.4136], ["C", 0.8333, 0.6667, 0.4136], ["C", 0.8333, 0.1667, 0.4136], ["Si", 1.0, 0.5, 0.3729], ["Si", 0.1667, 0.8333, 0.3729], ["Si", 0.0, 0.0, 0.3729], ["Si", 0.1667, 0.3333, 0.3729], ["Si", 0.3333, 0.6667, 0.3729], ["Si", 0.3333, 0.1667, 0.3729], ["Si", 0.5, 0.5, 0.3729], ["Si", 0.6667, 0.8333, 0.3729], ["Si", 0.5, 1.0, 0.3729], ["Si", 0.6667, 0.3333, 0.3729], ["Si", 0.8333, 0.6667, 0.3729], ["Si", 0.8333, 0.1667, 0.3729], ["C", 0.1667, 0.6667, 0.3593], ["C", 0.3333, 0.0, 0.3593], ["C", 0.1667, 0.1667, 0.3593], ["C", 0.3333, 0.5, 0.3593], ["C", 0.5, 0.8333, 0.3593], ["C", 0.5, 0.3333, 0.3593], ["C", 0.6667, 0.6667, 0.3593], ["C", 0.8333, 0.0, 0.3593], ["C", 0.6667, 0.1667, 0.3593], ["C", 0.8333, 0.5, 0.3593], ["C", 0.0, 0.8333, 0.3593], ["C", 0.0, 0.3333, 0.3593], ["H", 0.1667, 0.6667, 0.3363], ["H", 0.3333, 0.0, 0.3363], ["H", 0.1667, 0.1667, 0.3363], ["H", 0.3333, 0.5, 0.3363], ["H", 0.5, 0.8333, 0.3363], ["H", 0.5, 0.3333, 0.3363], ["H", 0.6667, 0.6667, 0.3363], ["H", 0.8333, 0.0, 0.3363], ["H", 0.6667, 0.1667, 0.3363], ["H", 0.8333, 0.5, 0.3363], ["H", 0.0, 0.8333, 0.3363], ["H", 0.0, 0.3333, 0.3363], ["Si", 0.0028, 0.502, 0.9989], ["Si", 0.1657, 0.8321, 0.9991], ["Si", 0.9947, 0.9986, 0.9988], ["Si", 0.1702, 0.3336, 0.0003], ["Si", 0.3308, 0.6666, 0.0005], ["Si", 0.3342, 0.1714, 0.0001], ["Si", 0.5013, 0.5025, 0.0015], ["Si", 0.6623, 0.835, 0.0005], ["Si", 0.4993, 0.9982, 0.0015], ["Si", 0.671, 0.3346, 0.0016], ["Si", 0.8286, 0.6627, 0.9983], ["Si", 0.8337, 0.1666, 0.0016], ["C", 0.1665, 0.6666, 0.0137], ["C", 0.3332, 0.0029, 0.0122], ["C", 0.1647, 0.1647, 0.0133], ["C", 0.3338, 0.5014, 0.014], ["C", 0.4961, 0.8314, 0.0146], ["C", 0.5031, 0.3355, 0.0139], ["C", 0.6663, 0.6695, 0.0132], ["C", 0.8303, 0.9994, 0.0139], ["C", 0.6668, 0.1665, 0.0141], ["C", 0.836, 0.5013, 0.0138], ["C", 0.9971, 0.832, 0.0117], ["C", 0.0022, 0.3337, 0.0128], ["Si", 0.1663, 0.6664, 0.0541], ["Si", 0.3329, 0.0006, 0.0538], ["Si", 0.1659, 0.1659, 0.054], ["Si", 0.3334, 0.5005, 0.0546], ["Si", 0.499, 0.8325, 0.0547], ["Si", 0.5007, 0.3339, 0.0545], ["Si", 0.6668, 0.6673, 0.0541], ["Si", 0.8329, 0.9998, 0.0544], ["Si", 0.6668, 0.1667, 0.0547], ["Si", 0.8343, 0.5009, 0.0541], ["Si", 0.9992, 0.8328, 0.0533], ["Si", 0.0008, 0.3336, 0.054], ["C", 0.1667, 0.5, 0.0676], ["C", 0.3333, 0.8333, 0.0676], ["C", 0.1667, 1.0, 0.0676], ["C", 0.3333, 0.3333, 0.0676], ["C", 0.5, 0.6667, 0.0676], ["C", 0.5, 0.1667, 0.0676], ["C", 0.6667, 0.5, 0.0676], ["C", 0.8333, 0.8333, 0.0676], ["C", 0.6667, 1.0, 0.0676], ["C", 0.8333, 0.3333, 0.0676], ["C", 0.0, 0.6667, 0.0676], ["C", 0.0, 0.1667, 0.0676], ["Si", 0.1667, 0.5, 0.1083], ["Si", 0.3333, 0.8333, 0.1083], ["Si", 0.1667, 1.0, 0.1083], ["Si", 0.3333, 0.3333, 0.1083], ["Si", 0.5, 0.6667, 0.1083], ["Si", 0.5, 0.1667, 0.1083], ["Si", 0.6667, 0.5, 0.1083], ["Si", 0.8333, 0.8333, 0.1083], ["Si", 0.6667, 1.0, 0.1083], ["Si", 0.8333, 0.3333, 0.1083], ["Si", 0.0, 0.6667, 0.1083], ["Si", 0.0, 0.1667, 0.1083], ["C", 0.1667, 0.6667, 0.1219], ["C", 0.3333, 0.0, 0.1219], ["C", 0.1667, 0.1667, 0.1219], ["C", 0.3333, 0.5, 0.1219], ["C", 0.5, 0.8333, 0.1219], ["C", 0.5, 0.3333, 0.1219], ["C", 0.6667, 0.6667, 0.1219], ["C", 0.8333, 0.0, 0.1219], ["C", 0.6667, 0.1667, 0.1219], ["C", 0.8333, 0.5, 0.1219], ["C", 0.0, 0.8333, 0.1219], ["C", 0.0, 0.3333, 0.1219], ["Si", 0.1667, 0.6667, 0.1625], ["Si", 0.3333, 0.0, 0.1625], ["Si", 0.1667, 0.1667, 0.1625], ["Si", 0.3333, 0.5, 0.1625], ["Si", 0.5, 0.8333, 0.1625], ["Si", 0.5, 0.3333, 0.1625], ["Si", 0.6667, 0.6667, 0.1625], ["Si", 0.8333, 0.0, 0.1625], ["Si", 0.6667, 0.1667, 0.1625], ["Si", 0.8333, 0.5, 0.1625], ["Si", 0.0, 0.8333, 0.1625], ["Si", 0.0, 0.3333, 0.1625], ["C", 1.0, 0.5, 0.1759], ["C", 0.1667, 0.8333, 0.1759], ["C", 0.0, 0.0, 0.1759], ["C", 0.1667, 0.3333, 0.1759], ["C", 0.3333, 0.6667, 0.1759], ["C", 0.3333, 0.1667, 0.1759], ["C", 0.5, 0.5, 0.1759], ["C", 0.6667, 0.8333, 0.1759], ["C", 0.5, 1.0, 0.1759], ["C", 0.6667, 0.3333, 0.1759], ["C", 0.8333, 0.6667, 0.1759], ["C", 0.8333, 0.1667, 0.1759], ["Si", 1.0, 0.5, 0.2167], ["Si", 0.1667, 0.8333, 0.2167], ["Si", 0.0, 0.0, 0.2167], ["Si", 0.1667, 0.3333, 0.2167], ["Si", 0.3333, 0.6667, 0.2167], ["Si", 0.3333, 0.1667, 0.2167], ["Si", 0.5, 0.5, 0.2167], ["Si", 0.6667, 0.8333, 0.2167], ["Si", 0.5, 1.0, 0.2167], ["Si", 0.6667, 0.3333, 0.2167], ["Si", 0.8333, 0.6667, 0.2167], ["Si", 0.8333, 0.1667, 0.2167], ["C", 0.1667, 0.6667, 0.2302], ["C", 0.3333, 0.0, 0.2302], ["C", 0.1667, 0.1667, 0.2302], ["C", 0.3333, 0.5, 0.2302], ["C", 0.5, 0.8333, 0.2302], ["C", 0.5, 0.3333, 0.2302], ["C", 0.6667, 0.6667, 0.2302], ["C", 0.8333, 0.0, 0.2302], ["C", 0.6667, 0.1667, 0.2302], ["C", 0.8333, 0.5, 0.2302], ["C", 0.0, 0.8333, 0.2302], ["C", 0.0, 0.3333, 0.2302], ["H", 0.1667, 0.6667, 0.2532], ["H", 0.3333, 0.0, 0.2532], ["H", 0.1667, 0.1667, 0.2532], ["H", 0.3333, 0.5, 0.2532], ["H", 0.5, 0.8333, 0.2532], ["H", 0.5, 0.3333, 0.2532], ["H", 0.6667, 0.6667, 0.2532], ["H", 0.8333, 0.0, 0.2532], ["H", 0.6667, 0.1667, 0.2532], ["H", 0.8333, 0.5, 0.2532], ["H", 0.0, 0.8333, 0.2532], ["H", 0.0, 0.3333, 0.2532], ["O", 0.8905, 0.789, 0.8303], ["O", 0.4017, 0.3865, 0.7293], ["O", 0.8074, 0.1329, 0.6959], ["O", 0.7383, 0.1571, 0.7583], ["O", 0.447, 0.6407, 0.7857], ["O", 0.6595, 0.7356, 0.8137], ["B", 0.7511, 0.2927, 0.637], ["N", 0.0068, 0.4972, 0.9619], ["N", 0.642, 0.4257, 0.9108], ["O", 0.8157, 0.6406, 0.6251], ["Al", 0.2551, 0.6091, 0.786], ["O", 0.2769, 0.697, 0.6721], ["O", 0.7031, 0.347, 0.8687], ["O", 0.362, 0.188, 0.6241], ["Al", 0.6519, 0.4775, 0.9474], ["B", 0.3622, 0.6724, 0.6549], ["Al", 0.1166, 0.8393, 0.6952], ["O", 0.3714, 0.0151, 0.8368], ["Al", 0.8457, 0.3364, 0.9494], ["O", 0.3081, 0.6573, 0.6252], ["O", 0.1018, 0.7432, 0.7244], ["O", 0.3369, 0.0673, 0.79], ["Al", 0.8761, 0.5559, 0.6489], ["O", 0.1845, 0.8426, 0.6242], ["N", 0.645, 0.8447, 0.9628], ["Al", 0.8674, 0.3188, 0.778], ["O", 0.9195, 0.6872, 0.7714], ["Al", 0.9976, 0.8521, 0.7912], ["O", 0.3017, 0.4474, 0.868], ["O", 0.6657, 0.3318, 0.6219], ["B", 0.5824, 0.9341, 0.9518], ["O", 0.4751, 0.6422, 0.9106], ["Al", 0.0683, 0.66, 0.7568], ["O", 0.6502, 0.7932, 0.6237], ["O", 0.0216, 0.6999, 0.668], ["O", 0.6847, 0.0618, 0.8722], ["O", 0.8914, 0.9369, 0.7945], ["B", 0.1216, 0.4447, 0.7423], ["O", 0.6396, 0.8869, 0.778], ["O", 0.7916, 0.6336, 0.9642], ["O", 0.9099, 0.1144, 0.9123], ["Al", 0.1565, 0.6678, 0.9464], ["B", 0.6302, 0.592, 0.8256], ["O", 0.6277, 0.6274, 0.7501], ["O", 0.2985, 0.9669, 0.6798], ["Al", 0.4843, 0.6564, 0.9466], ["O", 0.0084, 0.5415, 0.6245], ["O", 0.0675, 0.401, 0.6708], ["Al", 0.6092, 0.8111, 0.6853], ["B", 0.342, 0.3435, 0.9615], ["Al", 0.4822, 0.623, 0.874], ["O", 0.5119, 0.9907, 0.9664], ["N", 0.0257, 0.4665, 0.7605], ["O", 0.83, 0.1701, 0.965], ["O", 0.1288, 0.9923, 0.7605], ["Al", 0.4407, 0.5352, 0.7513], ["B", 0.2734, 0.2999, 0.8604], ["O", 0.803, 0.3721, 0.6624], ["O", 0.6075, 0.1698, 0.7058], ["O", 0.2676, 0.5264, 0.7512], ["N", 0.8057, 0.9697, 0.8412], ["B", 0.7209, 0.367, 0.8987], ["Al", 0.9029, 0.0192, 0.7007], ["Al", 0.6055, 0.2045, 0.7453], ["Al", 0.8148, 0.0378, 0.7722], ["Al", 0.3218, 0.0545, 0.8695], ["Al", 0.3131, 0.0134, 0.6419], ["O", 0.1931, 0.318, 0.6251], ["O", 0.9756, 0.595, 0.8528], ["Al", 0.4155, 0.1157, 0.7022], ["O", 0.6875, 0.3409, 0.9654], ["N", 0.811, 0.203, 0.6289], ["N", 0.6531, 0.5069, 0.8043], ["O", 0.22, 0.7461, 0.779], ["O", 0.9223, 0.1943, 0.7956], ["Al", 0.7276, 0.558, 0.7647], ["O", 0.1719, 0.8174, 0.965], ["O", 0.2137, 0.3433, 0.9653], ["N", 0.3618, 0.2455, 0.8701], ["N", 0.3699, 0.9576, 0.8959], ["N", 0.4839, 0.4855, 0.9624], ["Al", 0.5228, 0.9383, 0.8919], ["Al", 0.1481, 0.4175, 0.8472], ["Al", 0.8465, 0.0246, 0.944], ["O", 0.9352, 0.0351, 0.741], ["O", 0.7033, 0.3868, 0.7557], ["O", 0.9715, 0.0027, 0.9645], ["Al", 0.9082, 0.2435, 0.6639], ["O", 0.138, 0.8802, 0.877], ["B", 0.036, 0.0541, 0.6479], ["O", 0.415, 0.2653, 0.6854], ["O", 0.968, 0.9864, 0.6235], ["O", 0.5653, 0.9343, 0.6986], ["O", 0.9743, 0.1086, 0.6666], ["B", 0.6601, 0.077, 0.7001], ["O", 0.5517, 0.8189, 0.8657], ["O", 0.1662, 0.7133, 0.9105], ["O", 0.8047, 0.3114, 0.9117], ["O", 0.4674, 0.0054, 0.6265], ["O", 0.1378, 0.8832, 0.8165], ["N", 0.3989, 0.1067, 0.7407], ["B", 0.8159, 0.8633, 0.8216], ["B", 0.2953, 0.0554, 0.762], ["B", 0.1504, 0.3842, 0.691], ["N", 0.2691, 0.3665, 0.6835], ["Al", 0.0277, 0.7714, 0.8477], ["O", 0.1982, 0.5269, 0.8189], ["Al", 0.5548, 0.3954, 0.8741], ["O", 0.0929, 0.358, 0.7191], ["N", 0.4887, 0.6692, 0.6623], ["Al", 0.948, 0.1591, 0.8317], ["B", 0.7088, 0.4198, 0.8069], ["O", 0.346, 0.2173, 0.9651], ["N", 0.954, 0.3055, 0.857], ["B", 0.2232, 0.8414, 0.8962], ["O", 0.1475, 0.2371, 0.8427], ["Al", 0.8683, 0.4145, 0.8461], ["Al", 0.2881, 0.2735, 0.6515], ["B", 0.686, 0.945, 0.8574], ["B", 0.3632, 0.3451, 0.7019], ["N", 0.5862, 0.5583, 0.8543], ["Al", 0.8536, 0.1975, 0.8885], ["O", 0.3309, 0.6651, 0.9637], ["O", 0.776, 0.845, 0.6928], ["B", 0.5565, 0.6613, 0.6362], ["O", 0.5093, 0.5275, 0.6237], ["N", 0.7894, 0.3593, 0.8104], ["O", 0.6167, 0.9648, 0.924], ["O", 0.1659, 0.0713, 0.6554], ["Al", 0.1542, 0.6827, 0.6455], ["B", 0.2863, 0.9848, 0.8139], ["B", 0.5832, 0.7577, 0.7902], ["B", 0.0462, 0.0003, 0.7378], ["O", 0.0608, 0.9739, 0.7096]]}, "structure_after_r2scan": {"lattice_angstrom": [[9.228, 5.328, 0.0], [-9.228, 5.328, 0.0], [0.0, 0.0, 46.485]], "sites_fractional": [["Si", 0.0027, 0.5048, 0.5891], ["Si", 0.1694, 0.8365, 0.5882], ["Si", 0.9968, 0.9978, 0.5888], ["Si", 0.172, 0.33, 0.5912], ["Si", 0.3329, 0.6655, 0.5892], ["Si", 0.3384, 0.1722, 0.5883], ["Si", 0.5043, 0.5059, 0.5881], ["Si", 0.6673, 0.8299, 0.5888], ["Si", 0.4962, 0.0019, 0.5917], ["Si", 0.6662, 0.3323, 0.5872], ["Si", 0.8309, 0.6613, 0.5905], ["Si", 0.8294, 0.1715, 0.5928], ["C", 0.1691, 0.669, 0.5755], ["C", 0.3339, 0.0031, 0.5754], ["C", 0.1665, 0.1638, 0.5759], ["C", 0.3338, 0.5001, 0.5761], ["C", 0.5, 0.8345, 0.5775], ["C", 0.5023, 0.3384, 0.5754], ["C", 0.6705, 0.6676, 0.5747], ["C", 0.8311, 0.0029, 0.5774], ["C", 0.664, 0.1642, 0.576], ["C", 0.8347, 0.4991, 0.5753], ["C", 0.9985, 0.8308, 0.5767], ["C", 0.0033, 0.3347, 0.5785], ["Si", 0.1671, 0.6669, 0.5351], ["Si", 0.3335, 0.0007, 0.5352], ["Si", 0.1664, 0.1658, 0.5354], ["Si", 0.333, 0.4999, 0.5355], ["Si", 0.4999, 0.834, 0.536], ["Si", 0.5003, 0.3345, 0.5349], ["Si", 0.6677, 0.6667, 0.5349], ["Si", 0.8323, 0.0011, 0.536], ["Si", 0.6661, 0.1653, 0.5357], ["Si", 0.8338, 0.5, 0.5351], ["Si", 0.9994, 0.8325, 0.5357], ["Si", 0.0005, 0.3332, 0.5365], ["C", 0.1667, 0.5, 0.5219], ["C", 0.3333, 0.8333, 0.5219], ["C", 0.1667, 1.0, 0.5219], ["C", 0.3333, 0.3333, 0.5219], ["C", 0.5, 0.6667, 0.5219], ["C", 0.5, 0.1667, 0.5219], ["C", 0.6667, 0.5, 0.5219], ["C", 0.8333, 0.8333, 0.5219], ["C", 0.6667, 1.0, 0.5219], ["C", 0.8333, 0.3333, 0.5219], ["C", 0.0, 0.6667, 0.5219], ["C", 0.0, 0.1667, 0.5219], ["Si", 0.1667, 0.5, 0.4812], ["Si", 0.3333, 0.8333, 0.4812], ["Si", 0.1667, 1.0, 0.4812], ["Si", 0.3333, 0.3333, 0.4812], ["Si", 0.5, 0.6667, 0.4812], ["Si", 0.5, 0.1667, 0.4812], ["Si", 0.6667, 0.5, 0.4812], ["Si", 0.8333, 0.8333, 0.4812], ["Si", 0.6667, 1.0, 0.4812], ["Si", 0.8333, 0.3333, 0.4812], ["Si", 0.0, 0.6667, 0.4812], ["Si", 0.0, 0.1667, 0.4812], ["C", 0.1667, 0.6667, 0.4676], ["C", 0.3333, 0.0, 0.4676], ["C", 0.1667, 0.1667, 0.4676], ["C", 0.3333, 0.5, 0.4676], ["C", 0.5, 0.8333, 0.4676], ["C", 0.5, 0.3333, 0.4676], ["C", 0.6667, 0.6667, 0.4676], ["C", 0.8333, 0.0, 0.4676], ["C", 0.6667, 0.1667, 0.4676], ["C", 0.8333, 0.5, 0.4676], ["C", 0.0, 0.8333, 0.4676], ["C", 0.0, 0.3333, 0.4676], ["Si", 0.1667, 0.6667, 0.427], ["Si", 0.3333, 0.0, 0.427], ["Si", 0.1667, 0.1667, 0.427], ["Si", 0.3333, 0.5, 0.427], ["Si", 0.5, 0.8333, 0.427], ["Si", 0.5, 0.3333, 0.427], ["Si", 0.6667, 0.6667, 0.427], ["Si", 0.8333, 0.0, 0.427], ["Si", 0.6667, 0.1667, 0.427], ["Si", 0.8333, 0.5, 0.427], ["Si", 0.0, 0.8333, 0.427], ["Si", 0.0, 0.3333, 0.427], ["C", 1.0, 0.5, 0.4136], ["C", 0.1667, 0.8333, 0.4136], ["C", 0.0, 0.0, 0.4136], ["C", 0.1667, 0.3333, 0.4136], ["C", 0.3333, 0.6667, 0.4136], ["C", 0.3333, 0.1667, 0.4136], ["C", 0.5, 0.5, 0.4136], ["C", 0.6667, 0.8333, 0.4136], ["C", 0.5, 1.0, 0.4136], ["C", 0.6667, 0.3333, 0.4136], ["C", 0.8333, 0.6667, 0.4136], ["C", 0.8333, 0.1667, 0.4136], ["Si", 1.0, 0.5, 0.3729], ["Si", 0.1667, 0.8333, 0.3729], ["Si", 0.0, 0.0, 0.3729], ["Si", 0.1667, 0.3333, 0.3729], ["Si", 0.3333, 0.6667, 0.3729], ["Si", 0.3333, 0.1667, 0.3729], ["Si", 0.5, 0.5, 0.3729], ["Si", 0.6667, 0.8333, 0.3729], ["Si", 0.5, 1.0, 0.3729], ["Si", 0.6667, 0.3333, 0.3729], ["Si", 0.8333, 0.6667, 0.3729], ["Si", 0.8333, 0.1667, 0.3729], ["C", 0.1667, 0.6667, 0.3593], ["C", 0.3333, 0.0, 0.3593], ["C", 0.1667, 0.1667, 0.3593], ["C", 0.3333, 0.5, 0.3593], ["C", 0.5, 0.8333, 0.3593], ["C", 0.5, 0.3333, 0.3593], ["C", 0.6667, 0.6667, 0.3593], ["C", 0.8333, 0.0, 0.3593], ["C", 0.6667, 0.1667, 0.3593], ["C", 0.8333, 0.5, 0.3593], ["C", 0.0, 0.8333, 0.3593], ["C", 0.0, 0.3333, 0.3593], ["H", 0.1667, 0.6667, 0.3363], ["H", 0.3333, 0.0, 0.3363], ["H", 0.1667, 0.1667, 0.3363], ["H", 0.3333, 0.5, 0.3363], ["H", 0.5, 0.8333, 0.3363], ["H", 0.5, 0.3333, 0.3363], ["H", 0.6667, 0.6667, 0.3363], ["H", 0.8333, 0.0, 0.3363], ["H", 0.6667, 0.1667, 0.3363], ["H", 0.8333, 0.5, 0.3363], ["H", 0.0, 0.8333, 0.3363], ["H", 0.0, 0.3333, 0.3363], ["Si", 0.0028, 0.502, 0.9989], ["Si", 0.1656, 0.8312, 0.9987], ["Si", 0.9922, 0.9972, 0.998], ["Si", 0.1695, 0.332, 0.0002], ["Si", 0.33, 0.6652, 0.0008], ["Si", 0.3327, 0.168, 0.9998], ["Si", 0.5002, 0.4993, 0.0012], ["Si", 0.6582, 0.828, 0.0009], ["Si", 0.501, 0.9962, 0.0006], ["Si", 0.6705, 0.333, 0.0015], ["Si", 0.8279, 0.6611, 0.9984], ["Si", 0.8344, 0.1662, 0.0014], ["C", 0.1661, 0.6662, 0.0139], ["C", 0.3341, 0.0011, 0.0116], ["C", 0.1632, 0.1623, 0.0131], ["C", 0.3335, 0.4999, 0.014], ["C", 0.4947, 0.83, 0.015], ["C", 0.5019, 0.3327, 0.0137], ["C", 0.6653, 0.6654, 0.0137], ["C", 0.828, 0.997, 0.0135], ["C", 0.6668, 0.1653, 0.0138], ["C", 0.8351, 0.4999, 0.0138], ["C", 0.9969, 0.8315, 0.0112], ["C", 0.0025, 0.3332, 0.0129], ["Si", 0.1662, 0.6663, 0.0541], ["Si", 0.3332, 0.0002, 0.0535], ["Si", 0.1654, 0.1652, 0.0538], ["Si", 0.3335, 0.5004, 0.0545], ["Si", 0.4985, 0.8325, 0.0548], ["Si", 0.5007, 0.3335, 0.0544], ["Si", 0.6664, 0.6663, 0.0542], ["Si", 0.8324, 0.9994, 0.0541], ["Si", 0.6667, 0.1664, 0.0545], ["Si", 0.8342, 0.5006, 0.0541], ["Si", 0.9991, 0.8327, 0.053], ["Si", 0.001, 0.3335, 0.054], ["C", 0.1667, 0.5, 0.0676], ["C", 0.3333, 0.8333, 0.0676], ["C", 0.1667, 1.0, 0.0676], ["C", 0.3333, 0.3333, 0.0676], ["C", 0.5, 0.6667, 0.0676], ["C", 0.5, 0.1667, 0.0676], ["C", 0.6667, 0.5, 0.0676], ["C", 0.8333, 0.8333, 0.0676], ["C", 0.6667, 1.0, 0.0676], ["C", 0.8333, 0.3333, 0.0676], ["C", 0.0, 0.6667, 0.0676], ["C", 0.0, 0.1667, 0.0676], ["Si", 0.1667, 0.5, 0.1083], ["Si", 0.3333, 0.8333, 0.1083], ["Si", 0.1667, 1.0, 0.1083], ["Si", 0.3333, 0.3333, 0.1083], ["Si", 0.5, 0.6667, 0.1083], ["Si", 0.5, 0.1667, 0.1083], ["Si", 0.6667, 0.5, 0.1083], ["Si", 0.8333, 0.8333, 0.1083], ["Si", 0.6667, 1.0, 0.1083], ["Si", 0.8333, 0.3333, 0.1083], ["Si", 0.0, 0.6667, 0.1083], ["Si", 0.0, 0.1667, 0.1083], ["C", 0.1667, 0.6667, 0.1219], ["C", 0.3333, 0.0, 0.1219], ["C", 0.1667, 0.1667, 0.1219], ["C", 0.3333, 0.5, 0.1219], ["C", 0.5, 0.8333, 0.1219], ["C", 0.5, 0.3333, 0.1219], ["C", 0.6667, 0.6667, 0.1219], ["C", 0.8333, 0.0, 0.1219], ["C", 0.6667, 0.1667, 0.1219], ["C", 0.8333, 0.5, 0.1219], ["C", 0.0, 0.8333, 0.1219], ["C", 0.0, 0.3333, 0.1219], ["Si", 0.1667, 0.6667, 0.1625], ["Si", 0.3333, 0.0, 0.1625], ["Si", 0.1667, 0.1667, 0.1625], ["Si", 0.3333, 0.5, 0.1625], ["Si", 0.5, 0.8333, 0.1625], ["Si", 0.5, 0.3333, 0.1625], ["Si", 0.6667, 0.6667, 0.1625], ["Si", 0.8333, 0.0, 0.1625], ["Si", 0.6667, 0.1667, 0.1625], ["Si", 0.8333, 0.5, 0.1625], ["Si", 0.0, 0.8333, 0.1625], ["Si", 0.0, 0.3333, 0.1625], ["C", 1.0, 0.5, 0.1759], ["C", 0.1667, 0.8333, 0.1759], ["C", 0.0, 0.0, 0.1759], ["C", 0.1667, 0.3333, 0.1759], ["C", 0.3333, 0.6667, 0.1759], ["C", 0.3333, 0.1667, 0.1759], ["C", 0.5, 0.5, 0.1759], ["C", 0.6667, 0.8333, 0.1759], ["C", 0.5, 1.0, 0.1759], ["C", 0.6667, 0.3333, 0.1759], ["C", 0.8333, 0.6667, 0.1759], ["C", 0.8333, 0.1667, 0.1759], ["Si", 1.0, 0.5, 0.2167], ["Si", 0.1667, 0.8333, 0.2167], ["Si", 0.0, 0.0, 0.2167], ["Si", 0.1667, 0.3333, 0.2167], ["Si", 0.3333, 0.6667, 0.2167], ["Si", 0.3333, 0.1667, 0.2167], ["Si", 0.5, 0.5, 0.2167], ["Si", 0.6667, 0.8333, 0.2167], ["Si", 0.5, 1.0, 0.2167], ["Si", 0.6667, 0.3333, 0.2167], ["Si", 0.8333, 0.6667, 0.2167], ["Si", 0.8333, 0.1667, 0.2167], ["C", 0.1667, 0.6667, 0.2302], ["C", 0.3333, 0.0, 0.2302], ["C", 0.1667, 0.1667, 0.2302], ["C", 0.3333, 0.5, 0.2302], ["C", 0.5, 0.8333, 0.2302], ["C", 0.5, 0.3333, 0.2302], ["C", 0.6667, 0.6667, 0.2302], ["C", 0.8333, 0.0, 0.2302], ["C", 0.6667, 0.1667, 0.2302], ["C", 0.8333, 0.5, 0.2302], ["C", 0.0, 0.8333, 0.2302], ["C", 0.0, 0.3333, 0.2302], ["H", 0.1667, 0.6667, 0.2532], ["H", 0.3333, 0.0, 0.2532], ["H", 0.1667, 0.1667, 0.2532], ["H", 0.3333, 0.5, 0.2532], ["H", 0.5, 0.8333, 0.2532], ["H", 0.5, 0.3333, 0.2532], ["H", 0.6667, 0.6667, 0.2532], ["H", 0.8333, 0.0, 0.2532], ["H", 0.6667, 0.1667, 0.2532], ["H", 0.8333, 0.5, 0.2532], ["H", 0.0, 0.8333, 0.2532], ["H", 0.0, 0.3333, 0.2532], ["O", 0.9142, 0.7944, 0.8314], ["O", 0.4231, 0.3953, 0.7277], ["O", 0.8098, 0.1195, 0.6961], ["O", 0.7516, 0.1571, 0.7585], ["O", 0.4714, 0.6457, 0.7856], ["O", 0.6829, 0.741, 0.8142], ["B", 0.7561, 0.291, 0.6375], ["N", 0.0085, 0.5006, 0.962], ["N", 0.6556, 0.4297, 0.9104], ["O", 0.8192, 0.6393, 0.6252], ["Al", 0.2832, 0.6156, 0.7869], ["O", 0.2781, 0.693, 0.6721], ["O", 0.7257, 0.3583, 0.8683], ["O", 0.3642, 0.1857, 0.6237], ["Al", 0.6547, 0.4775, 0.9471], ["B", 0.3661, 0.6717, 0.6551], ["Al", 0.128, 0.8323, 0.6957], ["O", 0.3973, 0.0159, 0.8365], ["Al", 0.8496, 0.3412, 0.9494], ["O", 0.3112, 0.6574, 0.6252], ["O", 0.1173, 0.7388, 0.7249], ["O", 0.3551, 0.0736, 0.7903], ["Al", 0.8797, 0.555, 0.6492], ["O", 0.1883, 0.842, 0.6241], ["N", 0.628, 0.8191, 0.9644], ["Al", 0.8815, 0.3185, 0.7778], ["O", 0.9388, 0.6882, 0.7721], ["Al", 0.0183, 0.8536, 0.7918], ["O", 0.3234, 0.4471, 0.8693], ["O", 0.6706, 0.3302, 0.6223], ["B", 0.5988, 0.9283, 0.9532], ["O", 0.4817, 0.6591, 0.9105], ["Al", 0.086, 0.6579, 0.7574], ["O", 0.6542, 0.7946, 0.6235], ["O", 0.0271, 0.6982, 0.6681], ["O", 0.7135, 0.0684, 0.8738], ["O", 0.9135, 0.9398, 0.7949], ["B", 0.137, 0.4404, 0.7436], ["O", 0.6618, 0.8901, 0.7781], ["O", 0.7914, 0.6318, 0.9643], ["O", 0.9539, 0.1498, 0.9117], ["Al", 0.1626, 0.6677, 0.9469], ["B", 0.6503, 0.5965, 0.826], ["O", 0.6477, 0.6307, 0.7501], ["O", 0.3073, 0.9644, 0.6799], ["Al", 0.4787, 0.6493, 0.9469], ["O", 0.0112, 0.5407, 0.6245], ["O", 0.0691, 0.3895, 0.6729], ["Al", 0.6096, 0.7993, 0.6882], ["B", 0.339, 0.3374, 0.9611], ["Al", 0.5016, 0.6283, 0.8744], ["O", 0.5253, 0.9887, 0.9656], ["N", 0.0388, 0.4641, 0.7602], ["O", 0.8382, 0.1774, 0.9649], ["O", 0.1443, 0.9918, 0.7607], ["Al", 0.4601, 0.5373, 0.7513], ["B", 0.2945, 0.2991, 0.8607], ["O", 0.8094, 0.3719, 0.6626], ["O", 0.6155, 0.163, 0.7061], ["O", 0.2837, 0.5221, 0.7529], ["N", 0.8322, 0.9778, 0.8414], ["B", 0.7385, 0.3755, 0.8983], ["Al", 0.9076, 0.0076, 0.7012], ["Al", 0.619, 0.2051, 0.7456], ["Al", 0.8349, 0.0403, 0.7725], ["Al", 0.3521, 0.0544, 0.8699], ["Al", 0.3175, 0.0125, 0.6421], ["O", 0.1949, 0.314, 0.625], ["O", 0.001, 0.6018, 0.8524], ["Al", 0.4249, 0.114, 0.7022], ["O", 0.6882, 0.3395, 0.9652], ["N", 0.8151, 0.2005, 0.6294], ["N", 0.6697, 0.5092, 0.8046], ["O", 0.24, 0.746, 0.7791], ["O", 0.9422, 0.1976, 0.7953], ["Al", 0.7469, 0.561, 0.7649], ["O", 0.1745, 0.8178, 0.9646], ["O", 0.2118, 0.3393, 0.9651], ["N", 0.3832, 0.2436, 0.8695], ["N", 0.4008, 0.9548, 0.8965], ["N", 0.4815, 0.4794, 0.9617], ["Al", 0.5573, 0.9379, 0.8945], ["Al", 0.1735, 0.4228, 0.8477], ["Al", 0.869, 0.0529, 0.9412], ["O", 0.9487, 0.0315, 0.7411], ["O", 0.716, 0.3876, 0.7559], ["O", 0.9669, 0.0029, 0.9637], ["Al", 0.9108, 0.2347, 0.6647], ["O", 0.1702, 0.8847, 0.8773], ["B", 0.0411, 0.0487, 0.6481], ["O", 0.4242, 0.2618, 0.6847], ["O", 0.9738, 0.9856, 0.6234], ["O", 0.5692, 0.9225, 0.7029], ["O", 0.9781, 0.0994, 0.6672], ["B", 0.6645, 0.0658, 0.702], ["O", 0.583, 0.8263, 0.8665], ["O", 0.1883, 0.7135, 0.9109], ["O", 0.8224, 0.321, 0.9114], ["O", 0.4703, 0.0051, 0.6261], ["O", 0.1609, 0.8879, 0.8169], ["N", 0.4118, 0.109, 0.7408], ["B", 0.8406, 0.8692, 0.8223], ["B", 0.3103, 0.0578, 0.7624], ["B", 0.1586, 0.3769, 0.692], ["N", 0.2794, 0.3651, 0.6831], ["Al", 0.0543, 0.7788, 0.8482], ["O", 0.2296, 0.5346, 0.8199], ["Al", 0.5723, 0.3982, 0.8732], ["O", 0.1102, 0.3508, 0.7207], ["N", 0.4941, 0.6713, 0.6623], ["Al", 0.9729, 0.1657, 0.8312], ["B", 0.7231, 0.4192, 0.8066], ["O", 0.3427, 0.2111, 0.9649], ["N", 0.9776, 0.3148, 0.8558], ["B", 0.2526, 0.8423, 0.8968], ["O", 0.17, 0.2423, 0.8425], ["Al", 0.891, 0.4229, 0.8452], ["Al", 0.2922, 0.2703, 0.6511], ["B", 0.7148, 0.9534, 0.8581], ["B", 0.377, 0.3467, 0.701], ["N", 0.6047, 0.5633, 0.8546], ["Al", 0.8812, 0.2158, 0.8879], ["O", 0.3252, 0.6584, 0.964], ["O", 0.7782, 0.8333, 0.6936], ["B", 0.5618, 0.6631, 0.6362], ["O", 0.5121, 0.5286, 0.6236], ["N", 0.8053, 0.3602, 0.8103], ["O", 0.6661, 0.98, 0.9268], ["O", 0.1717, 0.0672, 0.6554], ["Al", 0.1585, 0.6817, 0.6451], ["B", 0.3095, 0.9892, 0.8141], ["B", 0.6073, 0.7622, 0.7906], ["B", 0.0589, 0.9955, 0.7379], ["O", 0.0683, 0.9634, 0.7099]]}, "definitions": "The barrier for holes is the channel's valence edge less the insulator's, and that for electrons is the insulator's conduction edge less the channel's. By our own rule, the glass's valence edge passes over one filled level for every 20 anions, which in oxides usually puts it 0.2 to 0.7 eV under the highest, and with nitrogen can put it further. Its conduction edge passes over up to as many empty levels that are spread over fewer than ten atoms.", "run_times": ["r²SCAN and HSE06 on the channel's crystal (8 atoms): 8 s on 16 vCPUs (Intel Xeon).", "melt, quench and vibrations of the glass with PET-MAD, 6 runs (130 atoms): 1,960 to 3,435 s each on 4 vCPUs (AMD EPYC).", "r²SCAN relaxation of the glass in the DFT code, 6 runs (130 atoms): 309 to 910 s each on 16 vCPUs (Intel Xeon).", "levels of the glass in the DFT code, once with HSE06 and twice with dielectric-dependent PBE0, 6 runs (130 atoms): 255 to 357 s each on 16 vCPUs (Intel Xeon).", "melt and quench of the insulator on the channel with PET-MAD, 10 runs (302 atoms): 657 to 2,088 s each on 16 vCPUs (AMD EPYC, Intel Xeon).", "r²SCAN relaxation of the stack in the DFT code, 10 runs (398 atoms): 173 to 529 s each on 16 vCPUs (Intel Xeon)."]}